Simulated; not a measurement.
{"formula": "MgZnPdF6", "space_group": "P-31c", "property": "band gap", "method": {"name": "HSE06, without phonons or spin–orbit coupling", "program": "dft", "known_error": "In our one test on a magnet of a 4d or 5d metal HSE06's gap was about 2 eV wider than the measured one, and in 44 magnetic insulators of 3d metals it missed by 0.7 eV on average."}, "notes": ["Excitations within a partly filled d shell can absorb light far below this gap.", "The remaining notes are on the crystal's structure and ground state.", "r²SCAN can choose the wrong magnetic order, or give one to a crystal that really has none."], "structure": {"cell": {"a": 5.219, "c": 9.154}, "sites": [["Mg", "2c", "1/3", "2/3", 0.25], ["Zn", "2d", "2/3", "1/3", 0.25], ["Pd", "2b", 0, 0, 0], ["F", "12i", 0.0061, 0.3524, 0.1341]], "relaxed_in": "r²SCAN", "starting_structure": "a calculated one from the Alexandria database"}, "values": {"band_gap_eV": 4.31, "gap_type": "direct", "valence_top_at": "L", "conduction_bottom_at": "L", "least_direct_gap_eV": 4.31}, "ground_state": {"method": "r²SCAN", "program": "dft", "energy_above_hull_meV_per_atom": 30, "band_gap_eV": 2.48, "magnetic_order": "antiferromagnetic"}, "notes_on_the_results": {"notes": ["The valence bands are as high at M, to within 0.01 eV."]}, "run_times": {"this_property": ["HSE06 single point with band energies (18 atoms, 48 k-points, bands at 3 k-points, spin-polarised): 1.8 min on 16 vCPUs (AMD EPYC)."]}}